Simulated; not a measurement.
{"formula": "UAu2", "space_group": "P6/mmm", "property": "plasma frequency and Fermi velocity", "method": {"name": "r²SCAN", "program": "The DFT code and BoltzTraP2 26.3.1", "known_error": "In our tests on 28 metals, its plasma frequencies missed the measured ones by 13% in the median and were mostly too high, most of all in the magnets Fe and FeSn, at 1.7 and 2.6 times the measured."}, "notes": ["BoltzTraP2 interpolated the bands from 1800 irreducible k-points. The sums over the Fermi surface are at 300 K, without spin–orbit coupling. The plasma frequency is Drude's, unscreened. All electrons are taken to have one mean free path λ, which isn't calculated. Correlations that make electrons heavier are left out.", "In reality an actinide's 5f bands are much changed by spin–orbit coupling and by correlation, which are left out, so these figures are only a rough guide wherever those bands reach the Fermi level.", "These are the figures of the magnetic order that is given, and can change much with that order.", "The remaining notes are on the crystal's structure and ground state.", "A measured crystal that otherwise matches it is reported with a distortion to a lower symmetry, which the calculated one lacks.", "A partly filled 5f shell has several states in r²SCAN, and a calculation can end in one that is up to 0.1 eV per atom above the lowest, with another gap and another ranking of the magnetic orders. In our tests, r²SCAN's volumes for metals with moments on uranium ran from 4% too small to 7% too large.", "DFT can miss strong correlation in the 5f bands of uranium, so the real states at the Fermi level may be quite different.", "r²SCAN can give a metal moments that are too large, or that the real one lacks, and can choose the wrong order."], "caution": "The crystal's structure or ground state is in some doubt; see the notes after the results.", "structure": {"cell": {"a": 4.794, "c": 3.152}, "sites": [["U", "1a", 0, 0, 0], ["Au", "2d", "1/3", "2/3", 0.5]], "relaxed_in": "r²SCAN", "starting_structure": "a calculated one from the Materials Project"}, "values": {"plasma_frequency_eV": 2.8, "rms_fermi_velocity_1e5_m_per_s": 4.04, "resistivity_times_mean_free_path_1e-16_ohm_m2": 30.7, "lowest_plasma_frequency_eV": 2.39, "highest_plasma_frequency_eV": 3.47, "resistivity_times_mean_free_path_along_best_axis_1e-16_ohm_m2": 20.4, "resistivity_times_mean_free_path_along_worst_axis_1e-16_ohm_m2": 41.2}, "ground_state": {"method": "r²SCAN", "program": "dft", "energy_above_hull_meV_per_atom": 0, "magnetic_order": "antiferromagnetic"}, "notes_on_the_results": {"notes": ["The plasma frequency is 2.39 eV in the ab plane and 3.47 along c, with a root mean square of 2.80. On their own k-mesh, these sums have 0.38 states per eV and atom at the Fermi level.", "The resistivity times λ is 41.2 × 10⁻¹⁶ Ω m² in the ab plane and 20.4 along c, with a harmonic mean of 30.7.", "The remaining notes are on the crystal's structure and ground state.", "The ground state's moments on uranium are the spins alone, without the orbital moments that spin–orbit coupling brings. The real moments on uranium, and their order, may be quite different, and in many such metals they vanish.", "In its magnetic order, a distortion strains the crystal by up to 0.3%, which is averaged out in the structure that is given."]}, "run_times": {"this_property": ["r²SCAN single point with band energies, 9 runs (6 atoms, 640 k-points, spin-polarised): from 28 s (bands at 112 k-points) to 53 s (bands at 693 k-points) on 16 vCPUs (AMD EPYC), summing to 6.1 min.", "BoltzTraP2, band interpolation and Boltzmann transport, 4 runs (6 atoms, 16 bands): from 6 s (112 irreducible k-points) to 26 s (1,800 irreducible k-points) on 4 vCPUs (AMD EPYC), summing to 49 s.", "Together these used 1.7 vCPU-hours."]}}